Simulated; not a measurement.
{"formula": "HfTi2Pd4As4", "space_group": "Pm", "property": "electric field gradients and quadrupole couplings", "method": {"name": "r²SCAN", "program": "dft", "known_error": "In our tests on 74 crystals, 83 quadrupole couplings of various elements lay typically 10% from the measured ones, and within 25% four times in five, though small ones can be far off."}, "notes": ["The gradients are for atoms at rest. Vzz is the tensor's principal value of largest size. A coupling is the size of eQVzz/h, for the isotope's tabulated quadrupole moment Q (Stone, IAEA, INDC(NDS)-0833, 2021). A site's number counts its element's sites in the structure's order.", "Spin–orbit coupling is left out, which can move the gradients at and beside Hf. In our tests it moved some heavy elements' by next to nothing, and Bi's in Bi₂Se₃ by over half."], "caution": "Some of these results are doubtful; see the notes after them.", "values": {"sites": {"Hf": {"Vzz_1e21_V_per_m2": -8.43, "asymmetry": 0.27, "isotope": "177Hf", "quadrupole_coupling_size_MHz": 687, "highest_NQR_line_MHz": 146}, "Ti1": {"Vzz_1e21_V_per_m2": -1.94, "asymmetry": 0.13, "isotope": "49Ti", "quadrupole_coupling_size_MHz": 11.6, "highest_NQR_line_MHz": 2.48}, "Ti2": {"Vzz_1e21_V_per_m2": 2.48, "asymmetry": 0.82, "isotope": "49Ti", "quadrupole_coupling_size_MHz": 14.8, "highest_NQR_line_MHz": 2.95}, "Pd1": {"Vzz_1e21_V_per_m2": null}, "Pd2": {"Vzz_1e21_V_per_m2": null}, "Pd3": {"Vzz_1e21_V_per_m2": null}, "Pd4": {"Vzz_1e21_V_per_m2": null}, "As1": {"Vzz_1e21_V_per_m2": 3.27, "asymmetry": 0.99, "isotope": "75As", "quadrupole_coupling_size_MHz": 24.6, "highest_NQR_line_MHz": 14.2}, "As2": {"Vzz_1e21_V_per_m2": -12.9, "asymmetry": 0.89, "Vzz_axis": "towards a neighbouring Ti", "isotope": "75As", "quadrupole_coupling_size_MHz": 97.4, "highest_NQR_line_MHz": 54.7}, "As3": {"Vzz_1e21_V_per_m2": 9.68, "asymmetry": 0.33, "Vzz_axis": "towards a neighbouring Pd", "isotope": "75As", "quadrupole_coupling_size_MHz": 72.8, "highest_NQR_line_MHz": 37.0}, "As4": {"Vzz_1e21_V_per_m2": 5.15, "asymmetry": 0.17, "Vzz_axis": "towards a neighbouring Pd", "isotope": "75As", "quadrupole_coupling_size_MHz": 38.7, "highest_NQR_line_MHz": 19.4}}}, "structure": {"cell": {"a": 6.463, "b": 3.827, "c": 7.606, "beta": 91.13}, "sites": [["Hf", "1a", 0, 0, 0], ["Ti", "1a", 0.4987, 0, 0.1315], ["Ti", "1b", 0.9141, 0.5, 0.6228], ["Pd", "1a", 0.0887, 0, 0.373], ["Pd", "1a", 0.597, 0, 0.7424], ["Pd", "1b", 0.3064, 0.5, 0.875], ["Pd", "1b", 0.8181, 0.5, 0.2499], ["As", "1a", 0.1905, 0, 0.6836], ["As", "1a", 0.6786, 0, 0.4317], ["As", "1b", 0.2401, 0.5, 0.2001], ["As", "1b", 0.7078, 0.5, 0.934]], "relaxed_in": "r²SCAN", "starting_structure": "a calculated one from the Open Quantum Materials Database"}, "ground_state": {"method": "r²SCAN", "program": "dft", "energy_above_hull_meV_per_atom": 30, "magnetic_order": "none"}, "notes_on_the_results": {"notes": ["In 10²¹ V/m², Vzz comes out as −3.57 (asymmetry 0.46) at Pd1, −3.03 (asymmetry 0.27) at Pd2, +0.69 (asymmetry 0.71) at Pd3 and +2.71 (asymmetry 0.54) at Pd4. That isn't given as a value, since it's what is left of large parts that cancel, on which our codes have disagreed.", "By Löwdin's projections, As2's p orbital along the axis of Vzz holds 1.34 electrons, and the two across it 1.21 each on average; As3's p orbital along the axis of Vzz holds 1.21 electrons, and the two across it 1.30 each on average; As4's p orbital along the axis of Vzz holds 1.28 electrons, and the two across it 1.31 each on average. These counts move charge from anions to cations, so they compare only between sites with like neighbours, and to about 0.03 electron. In our tests an imbalance of under 0.2 electron followed the gradient poorly.", "At Hf, Ti1 and Ti2, a coarser mesh of k-points may change the gradient by up to a quarter, or by 0.04 × 10²¹ V/m² where it is small.", "Where the asymmetry is near 1, Vzz's sign and axis say little."]}, "run_times": {"this_property": ["r²SCAN single point with electric field gradients, 2 runs (11 atoms): 31 s (480 k-points) and 45 s (1,008 k-points) on 16 vCPUs (AMD EPYC).", "r²SCAN single point (11 atoms, 480 k-points): 40 s on 16 vCPUs (AMD EPYC).", "Together these used 31 vCPU-minutes."]}}